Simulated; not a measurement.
{"formula": "CaPdGa3", "space_group": "I4mm", "property": "relaxed structure and formation energy", "method": {"name": "r²SCAN", "program": "dft", "known_error": "On alloys and other crystals with few anions or none in our tests, it missed measured formation enthalpies by 0.05 eV per atom and volumes by 1.5% on average. Its competing phases and elements may have used any of our builds. Put on one zero, their energies agreed within 0.13 meV per atom in nine of ten, but about one magnetic run in fifty ended in another state."}, "notes": ["A learned potential took the relaxation's first steps, and DFT finished it. No distortion of lower symmetry was looked for, except any that an order of spins or orbitals brings, so the crystal may be unstable against one.", "The hull is built from a list of measured and predicted phases of these elements, in the same method. Most of those were relaxed by a learned potential and then loosely by DFT, which in a few left the potential's cell as it was.", "In our tests the cohesive energies of 22 transition metals missed by 0.4 eV per atom on average, and a compound carries its elements' errors in proportion.", "The states at the Fermi level are averaged over about 0.1 eV.", "A label such as Ga1 counts that element's sites, in the structure's order.", "The formation energy is relative to fcc Ca, fcc Pd (ferromagnetic in r²SCAN, unlike the real metal; the moments lower that metal by about 10 meV per Pd atom) and α-Ga."], "values": {"formation_energy_eV_per_atom": -0.617, "energy_above_hull_meV_per_atom": 37, "cohesive_energy_eV_per_atom": 3.56, "band_gap_eV": 0.0, "states_at_fermi_level_per_eV_per_atom": 0.37, "unenhanced_sommerfeld_coefficient_mJ_per_K2_per_mol_of_atoms": 0.88, "density_g_per_cm3": 6.14, "volume_Å3_per_atom": 19.24, "magnetic_order": "none", "dimensions_of_bonding": 3, "is_polar": true, "nearest_neighbours_Å": {"Pd–Ga": 2.47, "Ca–Ga": 3.19}, "neighbours": {"Ca": "12 Ga (4 at 3.19, 4 at 3.43 and 4 at 3.45 Å) and 4 Pd at 3.25 Å", "Pd": "5 Ga (1 at 2.47 and 4 at 2.52 Å) and 4 Ca at 3.25 Å", "Ga1": "1 Pd at 2.47 Å, 4 Ga at 2.64 Å and 4 Ca at 3.19 Å", "Ga2": "2 Pd at 2.52 Å, 6 Ga (2 at 2.64 and 4 at 2.97 Å) and 4 Ca (2 at 3.43 and 2 at 3.45 Å) [distorted cuboctahedron]"}, "lowest_mixture_of_other_formulas": [{"formula": "Ca3Pd2Ga9", "space_group": "Immm", "share_of_atoms": 0.7, "formation_energy_eV_per_atom": -0.604, "structure_is_from": "OQMD"}, {"formula": "Ca2Pd3Ga5", "space_group": "Ibam", "share_of_atoms": 0.25, "formation_energy_eV_per_atom": -0.718, "structure_is_from": "OQMD"}, {"formula": "PdGa", "space_group": "P2_13", "share_of_atoms": 0.05, "formation_energy_eV_per_atom": -0.656, "structure_is_from": "the Materials Project"}], "energy_above_that_mixture_meV_per_atom": 19}, "structure": {"cell": {"a": 4.206, "c": 10.881}, "sites": [["Ca", "2a", 0, 0, 0], ["Pd", "2a", 0, 0, 0.3785], ["Ga", "2a", 0, 0, 0.6054], ["Ga", "4b", 0, 0.5, 0.2514]], "relaxed_in": "r²SCAN", "before_relaxation": {"source": "a calculated one from the Alexandria database", "space_group": "I4mm", "cell": {"a": 4.207, "c": 11.208}, "sites": [["Ca", "2a", 0, 0, 0], ["Pd", "2a", 0, 0, 0.3839], ["Ga", "2a", 0, 0, 0.6063], ["Ga", "4b", 0, 0.5, 0.2549]]}}, "notes_on_the_results": {"notes": ["The crystal lies 37 meV per atom above another structure of this formula, one built by analogy with a form of SrPdGa₃, in space group Cmcm. That structure has a formation energy of −0.653 eV per atom and 19.0 Å³ per atom, and is listed with 10 atoms in its primitive cell. On its own mesh of k-points, that structure's gap is zero in r²SCAN.", "The relaxed crystal is itself among the listed phases, one built by analogy with a form of CaPtGa₃.", "No moments survive from a start with parallel spins."]}, "run_times": {"relaxation_and_ground_state": ["The learned potential PET-MAD, first guess at the structure, which DFT may not use (5 atoms): 11 s on 4 vCPUs (AMD EPYC).", "r²SCAN single point, 4 runs (5 atoms): from 12 s (400 k-points, light settings) to 20 s (864 k-points) on 4 vCPUs (Intel Xeon), summing to 60 s.", "r²SCAN relaxation, 2 runs (5 atoms, 6 steps): 23 s (864 k-points) and 28 s (400 k-points) on 4 vCPUs (Intel Xeon).", "r²SCAN single point with band energies (5 atoms, 512 k-points, bands at 187 k-points): 32 s on 4 vCPUs (Intel Xeon).", "Together these used 10 vCPU-minutes."]}}